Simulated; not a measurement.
{"formula": "Pd2AuIn", "space_group": "Fm-3m", "property": "Mössbauer parameters", "of": {"nucleus": "197Au"}, "method": {"name": "r²SCAN", "program": "dft", "known_error": "In our tests on ten salts, and no alloy, its splittings missed the measured ones by 0.4 mm/s on average, and by as much where they were small."}, "notes": ["The parameters are for atoms at rest. They are calculated with harder PAW data than usual. Velocities are for the γ ray of 77.3 keV.", "The values leave out spin–orbit coupling."], "values": {"sites": {"Au": {"isomer_shift_mm_per_s": null, "quadrupole_splitting_mm_per_s": 0}}}, "structure": {"cell": {"a": 6.44}, "sites": [["Pd", "8c", 0.25, 0.25, 0.25], ["Au", "4a", 0, 0, 0], ["In", "4b", 0.5, 0.5, 0.5]], "relaxed_in": "r²SCAN", "starting_structure": "a calculated one from the Materials Project"}, "ground_state": {"method": "r²SCAN", "program": "dft", "energy_above_hull_meV_per_atom": 34, "magnetic_order": "none"}, "notes_on_the_results": {"notes": ["At Au the isomer shift comes out as +0.66 mm/s.", "By Löwdin's projections, Au's d orbitals hold 9.71 electrons. These counts move charge from anions to cations, so they compare only between sites with like neighbours, and to about 0.03 electron.", "The isomer shift is against a source in Pt, from the density at the nucleus by a straight line that is fitted to the measured shifts of 12 sites. It misses those by nearly a fifth of their range, so the shift isn't given as a value.", "The remaining notes are on the crystal's structure and ground state.", "The crystal lies 34 meV per atom above another structure of this formula, one from OQMD in space group P4/mmm."]}, "run_times": {"this_property": ["r²SCAN single point with electric field gradients, 2 runs (4 atoms, 800 eV cutoff): 23 s (18×18×18 k-mesh) and 43 s (25×25×25 k-mesh) on 4 vCPUs (AMD EPYC).", "r²SCAN single point (4 atoms, 15×15×15 k-mesh): 10 s on 4 vCPUs (AMD EPYC).", "Together these used 5.1 vCPU-minutes."]}}